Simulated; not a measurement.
{"step": "Co(iPr-amd)2* → Co(iPr-amd)* + iPr-amd*", "covered_by": "iPr-amd*, 1 in the cell, or 0.7 a nm²", "abbreviations": {"iPr-amd": "N,N'-diisopropylacetamidinate, C8H17N2"}, "face": "CoSi₂(111)", "about": "Part of a network of reactions for the thermal atomic layer deposition of CoSi2 on itself. The slab was cut from the crystal at rev-vdW-DF2's lattice (a = 5.349 Å), and is 10.7 Å thick, with its lowest 50% of atoms held and Si outermost. In rev-vdW-DF2 it had the lowest surface energy of 18 endings of 9 low-index faces that aren't polar, each in its smallest cell, at chemical potentials midway between those of the film's equilibria with its two neighbouring solids. In rev-vdW-DF2's tests of this slab with Cl, CO and an adatom, a finer k-mesh than the energies' moved an energy of adsorption by up to 0.02 eV (1.6%), a wider cell (where the site was the same) by 0.01 eV (1.2%), and more held layers by 0.09 eV (7.5%), where the percentages are of those energies' mean size.", "method": "Plane-wave PAW DFT in our DFT code. rev-vdW-DF2 made the structures and vibrations, from starts that learned potentials proposed, and r²SCAN+rVV10, optB88-vdW and RPBE are single points on those structures. optB88-vdW is close kin to rev-vdW-DF2, so their agreement shows little. RPBE has no dispersion, so it binds large fragments too weakly, to the slab and to each other. A star marks what is adsorbed. Energies are electronic, with no zero-point energy unless they say so. PET-MAD ran with D3 dispersion. The slab is Co48Si96, with its lowest 72 atoms held, in a cell of 1.49 nm² by 32.5 Å, with a dipole correction. Its k-mesh is 2×2 shifted for structures and 3×3 shifted for energies, which are extrapolated from a Gaussian smearing of 0.2 eV. Each energy had a search for lower electronic states. rev-vdW-DF2's also tested for a magnet, and the other methods have spin only where it found one. In a bond or a structure the slab's atoms are marked (s) and the layer's (l), and z is from the slab's highest atom under the layer alone. Atoms count as bonded within 1.22 times the sum of their covalent radii plus 0.1 Å, and hollows of different stacking aren't told apart. Wavenumbers are with the slab held still, so by the reduced mass the stretch of a bond to one of its atoms is too low, by up to about half where that atom is much the lighter. The layer is held still too, so the stretch of a heavy atom's bond to one of its light atoms can be several times too low. The layer's copies are spectators, and whatever the equation names is added to them. Every structure has that same count, which stay whole on the slab but are arranged anew, and its energy is taken against the layer alone, as its own search arranged it, which needn't be the lowest way. What is added can squeeze the spectators into the rest of a small cell, which can cost more than on a wide face at this coverage. Only a metal atom that is added, bare or in a complex, may bond to spectators, and not if one of its ligands is their like. Any other bond to one counts as another species, and so as another step. Whether such a layer would form, or last at a process's temperature, isn't tested here. Each reactant and product is at its lowest found, in a cell of its own with the whole layer. But Co(iPr-amd)2* was sought by landing the free molecule, so a lower form may lie behind a barrier. A path may pass through such a form, and the values still count from the given one.", "the_layer_alone_in_rev-vdW-DF2": {"copies_by_their_bonds": {"N to 1 Co and 1 Si; N to 1 Si": 1}}, "search": "The learned potential PET-MAD began 64 scans, tried tops in 96 further arrangements of the spectators, and refined the lowest. A further search put DFT's top on the clean face among the spectators. DFT tried only the lowest few paths, and a lower one may exist. Moves between sites, of the spectators too, are taken to be faster than the step.", "known_errors": ["Against 15 barriers of small molecules on Ru, Rh, Ir and NiAl, derived from measurements (three are those of functionals that match molecular beams, one of them RPBE), the mean absolute error was 0.41 eV (46% of the mean size) in rev-vdW-DF2, 0.50 (55%) in r²SCAN+rVV10, 0.35 (39%) in optB88-vdW and 0.16 (18%) in RPBE. On average rev-vdW-DF2 put the 7 from the gas 0.56 eV (77%) too low, the 5 splittings on the surface 0.29 eV (31%) too low and the 3 recombinations 0.28 eV (22%) too high. In rev-vdW-DF2, 29 differences between them of over 0.2 eV (0.87 on average) were 58% off, and 86% had the right sign. So rev-vdW-DF2 missed our pass mark (0.2 eV and 25%, with differences under 50% off and 85% right in sign). RPBE met it. Trends between faces are barely tested. No measured case had a halogen, a precursor or a large ligand, or was on Mo or a silicide.", "In all 26 whole reactions that were checked against tabulated enthalpies (of metal halides, carbonyls and RuO₄), all four methods put the way from the gaseous precursor to the film too far uphill, by a mean 1.6 to 1.9 eV a molecule (47% to 57% of the mean size). Their spread doesn't show this error, and how it's shared among the steps is unknown.", "That check is of clean faces. Among spectators only two values were checked, water's binding among O on Ru and CO's barrier to burning among O on Rh (with 0.44 of a layer, against the measured 0.5), and the mean absolute error was 0.18 eV (20% of the mean size) in rev-vdW-DF2, 0.33 (37%) in r²SCAN+rVV10, 0.18 (21%) in optB88-vdW and 0.27 (30%) in RPBE. These are too few for a pass.", "A lower arrangement may exist. A fragment that is no step's reactant has seldom had such a start.", "Of 161 random states and tops on covered faces, a search twice as long from another seed found one lower by over 0.1 eV for 29 (18%), by 1.12 eV at most, and only a higher one for 25. It found one for 1 of the 2 that had none.", "In 14 random cases with no spin in the narrower cells, VASP's r²SCAN+rVV10 gave the saddles' heights over their two ends within 0.008 eV of this program's on average (1.0% of their mean size), and 0.04 eV at worst."], "outcome": "On the lowest proposed path DFT couldn't converge this step's saddle, so the barrier is only an estimate, which may be too high or too low. The top is no stationary point: DFT relaxed it with its reacting coordinates held where PET-MAD's path was highest, and with springs on any other bond within the adsorbate that was about to part. Its distances from the slab were held too, as a first relaxation slid away from that point or was otherwise unsound. ", "in_rev-vdW-DF2": {"apart": {"Co(iPr-amd)2*": "Co to 1 Co and 2 Si; N to 1 Si (×2)"}, "at_the_top": {"bonds_to_the_slab_Å": {"Co1–Si(s)": [2.49], "N18–Si(s)": [1.91]}, "own_bonds_Å": {"C2–C6": 1.51, "C6–N7": 1.28, "N7–C8": 1.47, "C8–C10": 1.53, "C8–C14": 1.52, "Co1–N18": 2.13, "C6–N18": 1.45, "N18–C19": 1.52, "C19–C21": 1.53, "C19–C25": 1.51, "C29–C33": 1.51, "Co1–N34": 2.11, "C33–N34": 1.34, "N34–C35": 1.47, "C35–C37": 1.54, "C35–C41": 1.54, "Co1–N45": 2.13, "C33–N45": 1.33, "N45–C46": 1.46, "C46–C48": 1.53, "C46–C52": 1.56}, "bader_charge_e": -0.57, "bader_charges_e": {"Co1": 0.8, "C2": -0.01, "C6": 0.97, "N7": -1.13, "C8": 0.35, "C10": 0.02, "C14": -0.0, "N18": -1.28, "C19": 0.28, "C21": 0.01, "C25": -0.0, "C29": 0.0, "C33": 0.99, "N34": -1.11, "C35": 0.37, "C37": 0.02, "C41": 0.02, "N45": -1.13, "C46": 0.34, "C48": 0.01, "C52": 0.0}, "work_function_eV": {"the_layer_alone": 3.86, "with_it": 3.35}, "moment_of_the_cell_μB": 2.34, "wavenumbers_cm-1": "13 26 55 59 67 75 79 90 103 109 114 117 127 136 143 146 152 167 176 176 185 196 206 215 225 236 239 245 252 264 266 271 277 294 299 315 321 336 345 384 393 401 417 423 434 448 478 490 497 519 527 563 612 669 674 752 757 793 803 847 858 889 897 903 912 922 930 937 940 943 944 955 982 984 1002 1004 1027 1064 1091 1096 1110 1114 1118 1120 1126 1138 1145 1157 1161 1181 1255 1290 1292 1302 1312 1319 1325 1332 1335 1338 1341 1349 1350 1353 1358 1364 1364 1368 1393 1409 1412 1414 1417 1420 1422 1425 1430 1435 1438 1439 1444 1446 1449 1451 1452 1461 1462 1467 1469 1484 1648 2759 2861 2891 2917 2924 2925 2934 2939 2941 2947 2954 2965 2970 2974 2977 2980 2987 2988 3003 3007 3008 3012 3018 3021 3021 3029 3036 3042 3043 3048 3053 3058 3072 3075", "to_the_nearest_spectators_Å": ["H28–H(l) 2.05"]}}, "notes": ["Each method takes the free molecule at its own lowest spin, with 1 unpaired electron in rev-vdW-DF2, but 3 in r²SCAN+rVV10 and 3 in RPBE. On the surface they all began from rev-vdW-DF2's spin, so one that favours another may bind it too weakly, by up to several tenths of an eV.", "Co(iPr-amd)2* is bound differently on the clean face (Co to 1 Co and 1 Si; N to 1 Si (×2)), so the two faces' values are of unlike states.", "In RPBE the reactant lies above the free molecule at this structure, so barriers and rates from that state mean little there."], "run_times": ["a search for a fragment's layers with the learned potential PET-MAD (279 atoms): 5,493 s on 16 vCPUs (AMD EPYC).", "anneals by molecular dynamics, and relaxations with a learned potential, and not DFT (171 atoms): 162 s on one shared H100.", "relaxations with a learned potential, and not DFT (171 atoms): 3 s on one shared H100.", "rev-vdW-DF2 relaxation of a slab in our DFT code, 3 runs (171 atoms): 290 to 616 s each on 16 vCPUs (AMD EPYC, Intel Xeon).", "a run of our DFT code that needed more memory (171 atoms): 895 s on 16 vCPUs (AMD EPYC).", "rev-vdW-DF2 single point on a slab in our DFT code, with a search for lower electronic states, 2 runs (171 to 226 atoms): 452 to 531 s each on 32 vCPUs (AMD EPYC).", "a search for a fragment's poses with the learned potential PET-MAD (199 atoms): 2,814 s on 16 vCPUs (AMD EPYC).", "a search for a step's saddles with the learned potential PET-MAD, 3 runs (199 to 226 atoms): 3,136 to 24,568 s each on 16 vCPUs (AMD EPYC, Intel Xeon).", "a search for a fragment's poses among spectators with the learned potential PET-MAD (226 atoms): 3,348 s on 16 vCPUs (Intel Xeon).", "rev-vdW-DF2 search for a saddle and its ends in our DFT code, with the learned potential PET-MAD choosing the steps (226 atoms): 12,011 s on 32 vCPUs (AMD EPYC).", "r²SCAN+rVV10 single point on a slab in our DFT code, with a search for lower electronic states (171 atoms): 559 s on 16 vCPUs (AMD EPYC).", "optB88-vdW single point on a slab in our DFT code, with a search for lower electronic states (171 atoms): 130 s on 16 vCPUs (AMD EPYC).", "RPBE single point on a slab in our DFT code, with a search for lower electronic states (171 atoms): 100 s on 16 vCPUs (AMD EPYC).", "rev-vdW-DF2 single point on a slab in our DFT code, with a search for lower electronic states (171 atoms): 170 s on 16 vCPUs (Intel Xeon).", "rev-vdW-DF2 relaxation of a held top in our DFT code, with the learned potential PET-MAD choosing the steps (226 atoms): 229 s on 32 vCPUs (AMD EPYC).", "r²SCAN+rVV10 single point on a slab in our DFT code, with a search for lower electronic states (226 atoms): 1,780 s on 32 vCPUs (Intel Xeon).", "optB88-vdW single point on a slab in our DFT code, with a search for lower electronic states (226 atoms): 396 s on 32 vCPUs (AMD EPYC).", "RPBE single point on a slab in our DFT code, with a search for lower electronic states (226 atoms): 1,070 s on 32 vCPUs (Intel Xeon).", "rev-vdW-DF2 force constants of an adsorbate by finite differences in our DFT code, 10 runs (226 atoms): 948 to 1,612 s each on 32 vCPUs (AMD EPYC, Intel Xeon)."]}